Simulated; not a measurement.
{"formula": "LiLuPdSi", "space_group": "F-43m", "property": "refractive index and optical absorption", "method": {"name": "r²SCAN by independent particles, moved to HSE06's gap, without excitons, local fields, phonons or spin–orbit coupling", "program": "dft", "known_error": "In our tests on 54 crystals with direct gaps over 1.2 eV, it missed the refractive index measured below the gap by 3% on average, while Abbe numbers were about a quarter too high, and absorption near the edge was often only half the measured."}, "notes": ["The onsets share the error of HSE06's gap. In our tests on nine compounds of Pd, Pt or Ir without moments, none an oxide, fluoride or chloride, HSE06 missed the measured gap by 0.3 eV on average, either way.", "Coordinates of k are in the reciprocal axes of the conventional cell.", "The remaining notes are on the crystal's structure and ground state.", "In an intermetallic compound, boride, carbide or silicide of a transition metal, the gap in r²SCAN can be too wide as well as too narrow."], "caution": "Some of these results are doubtful; see the notes after them.", "structure": {"cell": {"a": 6.331}, "sites": [["Li", "4a", 0, 0, 0], ["Lu", "4c", 0.25, 0.25, 0.25], ["Pd", "4b", 0.5, 0.5, 0.5], ["Si", "4d", 0.75, 0.75, 0.75]], "relaxed_in": "r²SCAN", "starting_structure": "a calculated one from the Open Quantum Materials Database"}, "values": {"refractive_index_at_long_wavelengths": 4.28, "electronic_permittivity": 18.3, "refractive_index_at_589_nm": 4.33, "abbe_number": null, "onset_of_direct_absorption_at_1_per_μm_eV": 1.2, "onset_above_band_gap_eV": 0.51, "onset_of_direct_absorption_at_10_per_μm_eV": 1.22, "direct_absorption_at_589_nm_per_μm": 36, "efficiency_of_an_ideal_solar_cell_0.5_μm_thick_by_direct_absorption_percent": 14.9}, "ground_state": {"method": "r²SCAN", "program": "dft", "energy_above_hull_meV_per_atom": 54, "magnetic_order": "none"}, "notes_on_the_results": {"notes": ["Every transition is moved up by 0.14 eV, which makes the least direct gap 1.20 eV, as in HSE06. The band gap in HSE06 is 0.69 eV, and without phonons nothing is absorbed between the two.", "The transition across r²SCAN's least direct gap, at a point near k = (0.24, 0.21, 0), is allowed: its Kane energy 2|p|²/m is 2.97 eV, as a mean over polarisations.", "Up to 8 eV, the mean ε₂, smoothed by 0.1 eV, has peaks of 15 at 1.4 eV, 20 at 2.7 eV and 19 at 4.2 eV.", "Light of 589 nm lies above the direct gap, so the index there is the real part of a complex one, which we haven't tested and which can change fast with the wavelength. The index doesn't rise from 656 nm to 486, where it is 4.53 and 4.44, so it has no Abbe number.", "Sunlight (AM1.5G) offers 60.9 mA/cm² above the band gap of 0.69 eV, of which a film 500 nm thick on a mirror, with no reflection at its front, absorbs 40.2 by direct transitions. With only the radiative loss of a perfect absorber with that gap, a film's efficiency would be 14.9%. With so indirect a gap a real film also absorbs with a phonon's help, as silicon does, and could be far more efficient."]}, "run_times": {"this_property": ["HSE06 single point with band energies (4 atoms, 6×6×6 k-mesh, bands at 3 k-points): 23 s on 16 vCPUs (Intel Xeon).", "r²SCAN single point with independent-particle optics (4 atoms, 8×8×8 k-mesh, 49 bands, k·p interpolation between the k-points): 25 s on 4 vCPUs (Intel Xeon).", "r²SCAN single point with independent-particle optics (4 atoms, 8×8×8 k-mesh, 1 k-point for the optics, 17 empty bands): 14 s on 4 vCPUs (Intel Xeon).", "Together these used 8.7 vCPU-minutes."]}}